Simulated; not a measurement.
{"material": "amorphous Zr₀.₇Si₀.₃O₂ on SiGe", "family": "amorphous insulators on silicon, germanium and other cubic channels", "design": {"channel": "SiGe", "host": "Zr", "guest": "Si", "share": 0.3, "nitrogen": 0}, "what": "one cell of amorphous Zr₀.₇Si₀.₃O₂", "formula": "Zr24O68Si10", "method": "Quenched from the melt with the learned potential PET-MAD, which also gave the vibrations, and relaxed with its cell in r²SCAN (our DFT code). The gap with vibrations is from one snapshot, so its difference from the gap at rest is noisy. A gap is at Γ. It passes over one filled level for every 20 anions, and up to as many empty ones that are spread over fewer than ten atoms. The optical permittivity is from r²SCAN in VASP.", "check_against_measurements": {"summary": "This method failed its check, against internal photoemission from one group on 12 channels and photoemission from seven groups on silicon. Between channels, a change in the insulator's conduction edge over the channel's valence edge was 0.68 eV off (root mean square), where 0.5 was allowed and predicting no change gives 0.70. A change of insulator was 0.69 eV off for electrons, against 0.64, and 0.87 for holes, against 0.92. Without silica, both were about twice as far off as predicting no change. Against internal photoemission, the conduction edges of insulators other than silica lay 0.5 eV too low on silicon, on average, and 0.5 eV too high on germanium. Barriers for holes were 0.7 eV too high on average, and Al₂O₃'s and HfO₂'s on silicon 0.9 to 2.3 eV too high. Nine of the alloy channels weren't compared, SiGe among them. The channel's gap, which the barrier for electrons subtracts, is unchecked, as are the density, the permittivity and the bonds.", "properties": {}}, "caveats": ["By our own rule, a cell is partly crystallised if its cations' strongest Bragg peak is over half a perfect crystal's. Glassy ones have 0.15 to 0.4 of it, and some lie between.", "The hybrid's gaps of these glasses can miss those of real films by about 2 eV either way. Silica's is 9.9 eV against a measured 8.9 (Afanas'ev and Stesmans, 2000)."], "quench_ps": 13.8, "partly_crystallised": false, "density_g_cm3": 4.265, "optical_permittivity_zz": 3.735, "gap_ev": {"r2scan": 4.563, "hse06": 5.677, "dielectric_dependent_pbe0": 6.624, "dielectric_dependent_pbe0_with_vibrations": 6.357}, "cations": {"Si": {"anions_around": 4.0, "median_bond_angstrom": 1.628}, "Zr": {"anions_around": 6.25, "median_bond_angstrom": 2.126}}, "largest_force_left_ev_angstrom": 0.052, "structure_from_learned_potential": {"lattice_angstrom": [[11.155, 0.0, 0.0], [0.0, 11.155, 0.0], [0.0, 0.0, 11.155]], "sites_fractional": [["Si", 0.9762, 0.1537, 0.285], ["Si", 0.8991, 0.9129, 0.8994], ["O", 0.4098, 0.7082, 0.7936], ["O", 0.9378, 0.884, 0.0394], ["Zr", 0.2847, 0.1335, 0.2856], ["O", 0.5029, 0.7674, 0.2652], ["O", 0.3885, 0.4672, 0.846], ["Zr", 0.4825, 0.3562, 0.214], ["O", 0.1808, 0.4363, 0.4612], ["O", 0.679, 0.2097, 0.8668], ["Si", 0.4465, 0.8799, 0.3359], ["O", 0.6898, 0.9852, 0.1881], ["O", 0.9872, 0.1997, 0.4231], ["Zr", 0.4067, 0.6482, 0.1693], ["Zr", 0.09, 0.5606, 0.5707], ["Zr", 0.6016, 0.9988, 0.5874], ["O", 0.8259, 0.4756, 0.2219], ["O", 0.6321, 0.989, 0.7822], ["O", 0.0362, 0.098, 0.6169], ["O", 0.549, 0.5325, 0.1508], ["Si", 0.3711, 0.1373, 0.7387], ["O", 0.587, 0.6734, 0.9465], ["O", 0.7199, 0.1083, 0.4513], ["O", 0.2818, 0.3556, 0.2366], ["O", 0.4705, 0.1091, 0.6385], ["O", 0.1622, 0.9769, 0.0262], ["O", 0.5437, 0.9653, 0.4067], ["O", 0.965, 0.6093, 0.4445], ["Si", 0.7357, 0.3395, 0.8949], ["O", 0.1079, 0.5012, 0.8861], ["Zr", 0.7034, 0.5791, 0.0394], ["Zr", 0.8867, 0.0392, 0.5242], ["O", 0.0617, 0.7825, 0.2581], ["Zr", 0.1466, 0.1678, 0.0251], ["Zr", 0.1318, 0.4677, 0.0709], ["O", 0.8038, 0.8132, 0.85], ["O", 0.2955, 0.7951, 0.1162], ["O", 0.6644, 0.2874, 0.2323], ["O", 0.9089, 0.6604, 0.6793], ["Zr", 0.0322, 0.3418, 0.8346], ["Zr", 0.8298, 0.8807, 0.197], ["O", 0.2118, 0.6223, 0.6899], ["O", 0.4946, 0.425, 0.3753], ["O", 0.8584, 0.3477, 0.8199], ["Zr", 0.1323, 0.2465, 0.5431], ["O", 0.4915, 0.9024, 0.9666], ["O", 0.5003, 0.8565, 0.6444], ["O", 0.1906, 0.6861, 0.4866], ["O", 0.6769, 0.676, 0.7306], ["O", 0.1677, 0.7564, 0.9108], ["Zr", 0.1443, 0.0101, 0.7398], ["O", 0.3938, 0.9737, 0.2346], ["Zr", 0.1131, 0.7975, 0.0724], ["Zr", 0.5731, 0.5194, 0.4959], ["O", 0.0794, 0.1642, 0.8559], ["O", 0.2877, 0.5622, 0.0461], ["Zr", 0.3491, 0.9599, 0.0487], ["O", 0.7593, 0.8968, 0.5605], ["O", 0.6051, 0.4352, 0.646], ["Zr", 0.9395, 0.623, 0.2563], ["O", 0.7069, 0.6273, 0.4642], ["O", 0.8422, 0.7751, 0.3366], ["O", 0.0918, 0.4875, 0.2565], ["O", 0.0313, 0.3219, 0.0277], ["O", 0.7674, 0.3651, 0.0379], ["O", 0.3135, 0.1352, 0.0934], ["O", 0.4677, 0.1871, 0.2883], ["Si", 0.8137, 0.6755, 0.7908], ["Zr", 0.1368, 0.8487, 0.4197], ["Zr", 0.3372, 0.7523, 0.6055], ["O", 0.2631, 0.2191, 0.4368], ["O", 0.2127, 0.8892, 0.625], ["O", 0.4224, 0.2404, 0.8246], ["O", 0.3487, 0.8327, 0.4314], ["O", 0.2426, 0.3211, 0.9611], ["O", 0.4663, 0.3337, 0.0363], ["O", 0.0086, 0.9183, 0.8092], ["O", 0.828, 0.0392, 0.9062], ["O", 0.188, 0.0023, 0.358], ["O", 0.244, 0.1755, 0.6743], ["Zr", 0.8328, 0.7354, 0.5168], ["Si", 0.2219, 0.4613, 0.3225], ["Si", 0.7906, 0.3413, 0.1806], ["Zr", 0.6291, 0.1064, 0.3017], ["O", 0.3108, 0.5753, 0.2978], ["O", 0.3157, 0.03, 0.8269], ["O", 0.786, 0.1048, 0.6717], ["O", 0.0324, 0.6246, 0.0898], ["O", 0.9811, 0.8806, 0.5067], ["O", 0.8287, 0.5888, 0.9033], ["Zr", 0.2563, 0.6153, 0.863], ["Si", 0.7348, 0.0903, 0.8067], ["O", 0.7976, 0.7031, 0.1333], ["O", 0.882, 0.2351, 0.2108], ["Si", 0.3829, 0.3394, 0.9214], ["O", 0.453, 0.6072, 0.5904], ["Zr", 0.5387, 0.5449, 0.7673], ["Zr", 0.5604, 0.8212, 0.8272], ["O", 0.9176, 0.0201, 0.2994], ["O", 0.0717, 0.386, 0.6569], ["O", 0.1009, 0.1635, 0.2093], ["O", 0.6399, 0.447, 0.8846]]}, "structure_after_r2scan": {"lattice_angstrom": [[10.974, 0.02, 0.073], [0.02, 11.202, 0.06], [0.073, 0.06, 11.27]], "sites_fractional": [["Si", 0.9748, 0.1519, 0.2876], ["Si", 0.8945, 0.9128, 0.899], ["O", 0.4158, 0.7028, 0.7943], ["O", 0.9335, 0.8808, 0.0362], ["Zr", 0.283, 0.1293, 0.2873], ["O", 0.5038, 0.766, 0.2646], ["O", 0.3889, 0.466, 0.8436], ["Zr", 0.4801, 0.3554, 0.2113], ["O", 0.1802, 0.4392, 0.4596], ["O", 0.678, 0.212, 0.8639], ["Si", 0.4467, 0.878, 0.335], ["O", 0.69, 0.987, 0.1897], ["O", 0.9858, 0.1977, 0.4235], ["Zr", 0.4099, 0.6502, 0.1643], ["Zr", 0.0882, 0.5612, 0.5732], ["Zr", 0.5982, 0.9963, 0.5855], ["O", 0.8267, 0.4726, 0.218], ["O", 0.6293, 0.9908, 0.7782], ["O", 0.0419, 0.0963, 0.6149], ["O", 0.5499, 0.5288, 0.1512], ["Si", 0.3732, 0.1428, 0.7399], ["O", 0.5894, 0.6857, 0.9637], ["O", 0.7194, 0.1064, 0.4542], ["O", 0.2769, 0.3617, 0.2311], ["O", 0.4697, 0.111, 0.6367], ["O", 0.1621, 0.9775, 0.0275], ["O", 0.5433, 0.9639, 0.4047], ["O", 0.9668, 0.6136, 0.4434], ["Si", 0.7351, 0.3403, 0.8951], ["O", 0.1093, 0.5015, 0.8911], ["Zr", 0.7051, 0.582, 0.0412], ["Zr", 0.8885, 0.0384, 0.5279], ["O", 0.0539, 0.7869, 0.2517], ["Zr", 0.1461, 0.1677, 0.0271], ["Zr", 0.1341, 0.4666, 0.0739], ["O", 0.8006, 0.8136, 0.8457], ["O", 0.2965, 0.7958, 0.112], ["O", 0.663, 0.2893, 0.2343], ["O", 0.9104, 0.6596, 0.6786], ["Zr", 0.0383, 0.3428, 0.8367], ["Zr", 0.8309, 0.8807, 0.1995], ["O", 0.2136, 0.6177, 0.6904], ["O", 0.4833, 0.4247, 0.3709], ["O", 0.8621, 0.3496, 0.823], ["Zr", 0.1327, 0.2479, 0.5434], ["O", 0.4927, 0.9055, 0.9629], ["O", 0.5018, 0.8539, 0.6443], ["O", 0.1888, 0.6901, 0.4922], ["O", 0.6764, 0.6708, 0.737], ["O", 0.168, 0.7578, 0.9076], ["Zr", 0.1459, 0.0133, 0.7435], ["O", 0.3911, 0.9706, 0.2349], ["Zr", 0.1125, 0.7966, 0.0672], ["Zr", 0.5701, 0.5127, 0.4893], ["O", 0.0778, 0.1644, 0.8607], ["O", 0.2911, 0.5634, 0.0434], ["Zr", 0.3513, 0.9624, 0.0496], ["O", 0.7602, 0.8964, 0.5656], ["O", 0.603, 0.4272, 0.6379], ["Zr", 0.9364, 0.6213, 0.2559], ["O", 0.7083, 0.6206, 0.4678], ["O", 0.8343, 0.7765, 0.339], ["O", 0.0864, 0.4879, 0.2576], ["O", 0.032, 0.3226, 0.0309], ["O", 0.7646, 0.3603, 0.0371], ["O", 0.3141, 0.1361, 0.0954], ["O", 0.4671, 0.1849, 0.2854], ["Si", 0.8162, 0.6747, 0.792], ["Zr", 0.1326, 0.8426, 0.4086], ["Zr", 0.3369, 0.7534, 0.6057], ["O", 0.2624, 0.2194, 0.4338], ["O", 0.2225, 0.8894, 0.642], ["O", 0.4298, 0.2435, 0.8224], ["O", 0.347, 0.8313, 0.431], ["O", 0.2433, 0.3189, 0.9578], ["O", 0.4686, 0.3341, 0.0343], ["O", 0.0074, 0.9205, 0.8105], ["O", 0.8205, 0.0372, 0.9076], ["O", 0.1855, 0.001, 0.3643], ["O", 0.2449, 0.1841, 0.6772], ["Zr", 0.831, 0.7354, 0.5159], ["Si", 0.2194, 0.4652, 0.321], ["Si", 0.7906, 0.3398, 0.1778], ["Zr", 0.6325, 0.1077, 0.3035], ["O", 0.3059, 0.5811, 0.2924], ["O", 0.3165, 0.0383, 0.8301], ["O", 0.7933, 0.1063, 0.6744], ["O", 0.035, 0.6246, 0.0921], ["O", 0.9831, 0.8788, 0.5056], ["O", 0.8344, 0.5923, 0.9062], ["Zr", 0.2575, 0.6156, 0.862], ["Si", 0.7323, 0.0914, 0.8051], ["O", 0.7999, 0.7008, 0.1387], ["O", 0.8799, 0.2316, 0.2115], ["Si", 0.3862, 0.3393, 0.9197], ["O", 0.4561, 0.6049, 0.5879], ["Zr", 0.5389, 0.5385, 0.7557], ["Zr", 0.563, 0.8197, 0.8285], ["O", 0.9171, 0.0186, 0.3005], ["O", 0.0715, 0.3868, 0.6581], ["O", 0.1014, 0.1613, 0.2112], ["O", 0.6422, 0.4512, 0.8805]]}, "run_times": ["r²SCAN and HSE06 on the channel's crystal in our DFT code (8 atoms): 40 s on 16 vCPUs (AMD EPYC).", "melt, quench and vibrations of the glass with PET-MAD, 6 runs (102 atoms): 1,764 to 1,959 s each on 4 vCPUs (AMD EPYC).", "r²SCAN relaxation of the glass in our DFT code, 6 runs (102 atoms): 129 to 312 s each on 16 vCPUs (AMD EPYC, Intel Xeon).", "levels of the glass in our DFT code, once with HSE06 and twice with dielectric-dependent PBE0, 6 runs (102 atoms): 191 to 314 s each on 16 vCPUs (AMD EPYC, Intel Xeon).", "melt and quench of the insulator on the channel with PET-MAD, 10 runs (224 atoms): 493 to 1,827 s each on 16 vCPUs (AMD EPYC, Intel Xeon).", "r²SCAN relaxation of the stack in our DFT code, 10 runs (224 atoms): 147 to 304 s each on 16 vCPUs (AMD EPYC, Intel Xeon)."]}